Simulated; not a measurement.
{"material": "amorphous Si₀.₆Sc₀.₄O₁.₈ on Si₃Ge", "family": "amorphous insulators on silicon, germanium and other cubic channels", "design": {"channel": "Si3Ge", "host": "Si", "guest": "Sc", "share": 0.4, "nitrogen": 0}, "what": "one periodic stack of amorphous Si₀.₆Sc₀.₄O₁.₈ and Si₃Ge(001), with two interfaces", "formula": "Sc18Ge24O97Si91", "method": "A stack is periodic, with two abrupt interfaces on Si₃Ge(001), and has no native oxide, interlayer, hydrogen or fixed charge. The insulator has just enough extra anions to take the electrons of the faces' cut bonds. The channel is an unstrained, ordered cell of eight atoms, and not a random alloy. The insulator was melted and quenched between the faces by the learned potential PET-MAD, with every mass set to 25 u, under restraints that keep the channel whole, its back bonds free of anions, the anions apart and the film unpolarised. Then r²SCAN relaxed it for up to about eight steps at one k-point, with the channel's inner planes held, and lined up the two sides by the potentials at their atoms. The insulator's edges are medians over 6 cells of the glass alone, which PET-MAD quenched and r²SCAN relaxed. They are from PBE0 with 1/ε∞ of exact exchange, in one snapshot of PET-MAD's zero-point and 300 K vibrations. The channel's edges are HSE06's at r²SCAN's lattice, with the valence edge raised as spin–orbit coupling raises r²SCAN's. The code is our DFT code, but for the channel's lattice and spin–orbit shift and the glass's ε∞, which are VASP's.", "check_against_measurements": {"summary": "This method failed its check, against internal photoemission from one group on 12 channels and photoemission from seven groups on silicon. Between channels, a change in the insulator's conduction edge over the channel's valence edge was 0.68 eV off (root mean square), where 0.5 was allowed and predicting no change gives 0.70. A change of insulator was 0.69 eV off for electrons, against 0.64, and 0.87 for holes, against 0.92. Without silica, both were about twice as far off as predicting no change. Against internal photoemission, the conduction edges of insulators other than silica lay 0.5 eV too low on silicon, on average, and 0.5 eV too high on germanium. Barriers for holes were 0.7 eV too high on average, and Al₂O₃'s and HfO₂'s on silicon 0.9 to 2.3 eV too high. Nine of the alloy channels weren't compared, SiGe among them. The channel's gap, which the barrier for electrons subtracts, is unchecked, as are the density, the permittivity and the bonds.", "properties": {}}, "caveats": ["The potential feels no long-range field, and it sets where the ions near the interface end up, and so the interface's dipole. Melting eight pairs again in r²SCAN moved their mean barriers by up to 0.7 eV, and the standard errors leave that out.", "A stack has a gap if r²SCAN gives it over 0.3 eV at its one k-point. The others are averaged in, and the mean is unsound if they are the majority.", "By our own rule, a cell is partly crystallised if its cations' strongest Bragg peak is over half a perfect crystal's. Glassy ones have 0.15 to 0.4 of it, and some lie between.", "The hybrid's gaps of these glasses can miss those of real films by about 2 eV either way. Silica's is 9.9 eV against a measured 8.9 (Afanas'ev and Stesmans, 2000)."], "against_photoemission": "This very pair wasn't compared. In the check's Si₀.₆Hf₀.₄O₂ on Si, the insulator's conduction edge over the channel's valence edge is 0.28 eV above one group's measured value, and the barrier for holes is 1.22 eV above one group's measured value. In the check's SiO₂ on Si, the insulator's conduction edge over the channel's valence edge is 0.11 eV below the median of 3 series of measurements (whose values span 0.2 eV), and the barrier for holes is 1.13 eV above the median of 5 series of measurements (whose values span 0.5 eV). This design may miss by another amount.", "this_stack": {"electron_barrier_ev": 3.556, "hole_barrier_ev": 3.381, "r2scan_gap_at_one_k_point_ev": 0.362}, "mean_of_all_stacks": {"electron_barrier_ev": 2.685, "hole_barrier_ev": 4.253, "percent_with_a_gap": 60.0}, "partly_crystallised": false, "strongest_bragg_peak_of_the_cations": 0.252, "mean_atom_of_the_channel_faces": {"bonds_to_insulator_anions": 1.875, "bonds_to_insulator_cations": 0.0, "bonds_along_the_face": 0.125, "share_with_under_four_bonds": 0.0}, "largest_force_left_ev_angstrom": 0.11, "quench_ps": 13.8, "structure_from_learned_potential": {"lattice_angstrom": [[10.99, 0.0, 0.0], [0.0, 10.99, 0.0], [0.0, 0.0, 32.051]], "sites_fractional": [["Si", 0.0492, 0.0569, 0.4316], ["Si", 0.2185, 0.2093, 0.4251], ["Si", 0.0188, 0.5343, 0.4243], ["Si", 0.2295, 0.7264, 0.4202], ["Si", 0.5323, 0.0205, 0.4319], ["Si", 0.7386, 0.2258, 0.4298], ["Si", 0.514, 0.5448, 0.4378], ["Si", 0.7449, 0.7322, 0.4385], ["Ge", 0.1227, 0.3724, 0.3869], ["Si", 0.3821, 0.1223, 0.3878], ["Ge", 0.118, 0.8844, 0.3875], ["Si", 0.381, 0.6233, 0.3833], ["Ge", 0.6174, 0.3788, 0.394], ["Si", 0.8842, 0.127, 0.3869], ["Ge", 0.636, 0.8726, 0.3904], ["Si", 0.8756, 0.6399, 0.3853], ["Si", 0.9985, 0.2522, 0.3423], ["Ge", 0.255, 0.0003, 0.3433], ["Si", 0.9994, 0.7571, 0.3422], ["Ge", 0.2524, 0.4965, 0.3424], ["Si", 0.5005, 0.2539, 0.3452], ["Ge", 0.7558, 0.9997, 0.3441], ["Si", 0.5047, 0.755, 0.3438], ["Ge", 0.7491, 0.5, 0.3459], ["Si", 0.1236, 0.1264, 0.3], ["Si", 0.3764, 0.3736, 0.3], ["Si", 0.1236, 0.6264, 0.3], ["Si", 0.3764, 0.8736, 0.3], ["Si", 0.6236, 0.1264, 0.3], ["Si", 0.8764, 0.3736, 0.3], ["Si", 0.6236, 0.6264, 0.3], ["Si", 0.8764, 0.8736, 0.3], ["Si", 0.9986, 0.0014, 0.2581], ["Si", 0.2514, 0.2486, 0.2581], ["Si", 0.9986, 0.5014, 0.2581], ["Si", 0.2514, 0.7486, 0.2581], ["Si", 0.4986, 0.0014, 0.2581], ["Si", 0.7514, 0.2486, 0.2581], ["Si", 0.4986, 0.5014, 0.2581], ["Si", 0.7514, 0.7486, 0.2581], ["Ge", 0.1236, 0.3736, 0.2153], ["Si", 0.3764, 0.1264, 0.2153], ["Ge", 0.1236, 0.8736, 0.2153], ["Si", 0.3764, 0.6264, 0.2153], ["Ge", 0.6236, 0.3736, 0.2153], ["Si", 0.8764, 0.1264, 0.2153], ["Ge", 0.6236, 0.8736, 0.2153], ["Si", 0.8764, 0.6264, 0.2153], ["Si", 0.9986, 0.2486, 0.1714], ["Ge", 0.2514, 0.0014, 0.1714], ["Si", 0.9986, 0.7486, 0.1714], ["Ge", 0.2514, 0.5014, 0.1714], ["Si", 0.4986, 0.2486, 0.1714], ["Ge", 0.7514, 0.0014, 0.1714], ["Si", 0.4986, 0.7486, 0.1714], ["Ge", 0.7514, 0.5014, 0.1714], ["Si", 0.1236, 0.1264, 0.1286], ["Si", 0.3764, 0.3736, 0.1286], ["Si", 0.1236, 0.6264, 0.1286], ["Si", 0.3764, 0.8736, 0.1286], ["Si", 0.6236, 0.1264, 0.1286], ["Si", 0.8764, 0.3736, 0.1286], ["Si", 0.6236, 0.6264, 0.1286], ["Si", 0.8764, 0.8736, 0.1286], ["Si", 0.0054, 0.9933, 0.0843], ["Si", 0.2442, 0.2531, 0.0856], ["Si", 0.0006, 0.498, 0.085], ["Si", 0.2539, 0.7479, 0.0848], ["Si", 0.5008, 0.0013, 0.0871], ["Si", 0.7523, 0.2477, 0.0838], ["Si", 0.5045, 0.4994, 0.0847], ["Si", 0.754, 0.7466, 0.0898], ["Ge", 0.1128, 0.3693, 0.0372], ["Si", 0.3783, 0.1301, 0.0465], ["Ge", 0.1314, 0.8626, 0.0368], ["Si", 0.3851, 0.6311, 0.0425], ["Ge", 0.628, 0.3721, 0.0377], ["Si", 0.8767, 0.1166, 0.0425], ["Ge", 0.6281, 0.8675, 0.0488], ["Si", 0.877, 0.6307, 0.0462], ["Si", 0.014, 0.2025, 0.9955], ["Ge", 0.2558, 0.0172, 0.9967], ["Si", 0.9781, 0.7537, 0.9974], ["Ge", 0.2732, 0.4879, 0.0006], ["Si", 0.471, 0.267, 0.0003], ["Ge", 0.77, 0.9634, 0.0008], ["Si", 0.5276, 0.7427, 0.0009], ["Ge", 0.7384, 0.5351, 0.9972], ["O", 0.0507, 0.6147, 0.8188], ["Sc", 0.3537, 0.5836, 0.5346], ["O", 0.5267, 0.5524, 0.7637], ["O", 0.4484, 0.5361, 0.4815], ["Si", 0.7843, 0.3512, 0.8157], ["O", 0.9738, 0.0027, 0.7103], ["Si", 0.9279, 0.5806, 0.9245], ["Si", 0.3552, 0.0445, 0.6163], ["Si", 0.9166, 0.3706, 0.4916], ["O", 0.0663, 0.2414, 0.7402], ["O", 0.6688, 0.0887, 0.7545], ["O", 0.5969, 0.3017, 0.7495], ["O", 0.8202, 0.2807, 0.4673], ["O", 0.238, 0.9776, 0.5921], ["Sc", 0.2272, 0.9131, 0.8871], ["O", 0.075, 0.9631, 0.7875], ["Sc", 0.9197, 0.1541, 0.7404], ["O", 0.406, 0.823, 0.8534], ["O", 0.0831, 0.0202, 0.8998], ["Sc", 0.4086, 0.3098, 0.6558], ["O", 0.475, 0.4018, 0.8264], ["O", 0.3122, 0.7856, 0.4558], ["O", 0.0097, 0.4681, 0.9079], ["O", 0.9625, 0.9635, 0.6306], ["Si", 0.7268, 0.3441, 0.7298], ["O", 0.2231, 0.6165, 0.8741], ["Si", 0.2843, 0.6514, 0.9183], ["Si", 0.184, 0.5576, 0.8304], ["Si", 0.6291, 0.8364, 0.7066], ["O", 0.7482, 0.8609, 0.7397], ["O", 0.8308, 0.326, 0.7663], ["Si", 0.218, 0.9888, 0.7821], ["Sc", 0.6581, 0.9742, 0.6084], ["O", 0.146, 0.5025, 0.7243], ["Si", 0.5856, 0.9088, 0.9297], ["Sc", 0.8359, 0.8019, 0.5466], ["O", 0.3106, 0.0347, 0.9433], ["O", 0.8841, 0.0977, 0.8741], ["O", 0.0705, 0.4241, 0.6015], ["O", 0.3885, 0.7824, 0.5285], ["O", 0.1383, 0.1282, 0.9919], ["O", 0.9997, 0.1444, 0.5773], ["O", 0.8819, 0.6571, 0.5757], ["Sc", 0.3629, 0.2632, 0.8312], ["O", 0.7967, 0.775, 0.4821], ["O", 0.2443, 0.094, 0.7474], ["Si", 0.9933, 0.1361, 0.9046], ["O", 0.6155, 0.6883, 0.6981], ["O", 0.2704, 0.2645, 0.4688], ["O", 0.5543, 0.6359, 0.8396], ["Si", 0.1936, 0.3145, 0.5097], ["O", 0.3731, 0.2071, 0.889], ["Sc", 0.1423, 0.2387, 0.6055], ["Sc", 0.3957, 0.6134, 0.6449], ["O", 0.4044, 0.7891, 0.6398], ["O", 0.9039, 0.3645, 0.8431], ["Si", 0.6019, 0.1897, 0.7842], ["O", 0.2592, 0.9795, 0.5006], ["O", 0.3779, 0.3712, 0.9851], ["Sc", 0.9649, 0.9676, 0.8418], ["O", 0.6935, 0.2352, 0.8218], ["O", 0.2829, 0.6732, 0.6991], ["O", 0.2444, 0.4417, 0.5262], ["Sc", 0.9552, 0.853, 0.753], ["O", 0.3318, 0.1956, 0.6139], ["O", 0.2864, 0.4597, 0.6324], ["O", 0.2072, 0.6424, 0.5854], ["O", 0.8992, 0.8002, 0.814], ["O", 0.6121, 0.7998, 0.897], ["O", 0.0038, 0.6641, 0.9579], ["Si", 0.0317, 0.3774, 0.8691], ["O", 0.4803, 0.9499, 0.4727], ["O", 0.0729, 0.2467, 0.885], ["O", 0.9488, 0.1905, 0.9501], ["O", 0.2467, 0.7882, 0.9298], ["O", 0.7097, 0.4799, 0.7133], ["O", 0.8638, 0.4023, 0.5357], ["Sc", 0.1172, 0.0268, 0.5338], ["O", 0.9001, 0.6629, 0.8834], ["O", 0.3705, 0.0226, 0.6656], ["O", 0.812, 0.9848, 0.5684], ["O", 0.4749, 0.4942, 0.6885], ["Sc", 0.3395, 0.8709, 0.6963], ["O", 0.6361, 0.1234, 0.4444], ["O", 0.8885, 0.8628, 0.9834], ["Si", 0.4235, 0.1183, 0.9236], ["O", 0.0535, 0.316, 0.4909], ["O", 0.0436, 0.7274, 0.7246], ["O", 0.4804, 0.9974, 0.5922], ["Sc", 0.4486, 0.9258, 0.8025], ["O", 0.8589, 0.0175, 0.7862], ["Si", 0.163, 0.5313, 0.6164], ["Si", 0.0589, 0.0045, 0.6681], ["Sc", 0.1324, 0.8217, 0.6034], ["Sc", 0.3111, 0.4808, 0.7441], ["O", 0.5047, 0.1853, 0.9598], ["Si", 0.5, 0.7258, 0.8747], ["Si", 0.5596, 0.5131, 0.813], ["O", 0.7892, 0.3836, 0.6251], ["O", 0.0186, 0.0366, 0.4794], ["Si", 0.732, 0.2654, 0.6449], ["O", 0.2988, 0.8791, 0.7633], ["O", 0.0947, 0.6159, 0.6525], ["O", 0.7011, 0.9751, 0.951], ["O", 0.1945, 0.209, 0.5446], ["O", 0.4754, 0.1384, 0.801], ["O", 0.5116, 0.0132, 0.9044], ["O", 0.9322, 0.4934, 0.4626], ["Si", 0.9821, 0.7185, 0.8454], ["O", 0.7856, 0.1365, 0.6243], ["O", 0.6604, 0.9038, 0.6641], ["Si", 0.5832, 0.5563, 0.7166], ["O", 0.1303, 0.6265, 0.4384], ["O", 0.4589, 0.6085, 0.5848], ["O", 0.586, 0.2625, 0.6484], ["O", 0.0379, 0.8694, 0.5552], ["O", 0.787, 0.2531, 0.6951], ["O", 0.278, 0.0174, 0.8277], ["O", 0.6574, 0.8197, 0.5751], ["O", 0.1548, 0.8925, 0.6674], ["Si", 0.1366, 0.6337, 0.7026], ["Si", 0.8979, 0.0624, 0.5988], ["O", 0.2842, 0.5713, 0.7955], ["O", 0.704, 0.4733, 0.8134], ["Si", 0.2136, 0.2367, 0.74], ["O", 0.1487, 0.4154, 0.8411], ["O", 0.0763, 0.8225, 0.8616], ["O", 0.6223, 0.6422, 0.9831], ["O", 0.2932, 0.2964, 0.702], ["O", 0.2733, 0.3165, 0.7778], ["O", 0.8087, 0.5237, 0.9472], ["Sc", 0.8907, 0.485, 0.5878], ["Si", 0.3586, 0.8802, 0.4917], ["O", 0.4972, 0.8468, 0.966], ["Si", 0.7217, 0.9649, 0.7769], ["O", 0.6297, 0.92, 0.8113], ["O", 0.635, 0.6312, 0.4404], ["O", 0.5081, 0.8767, 0.7313], ["Sc", 0.4836, 0.7947, 0.5822], ["O", 0.4314, 0.6451, 0.9103], ["O", 0.2415, 0.5503, 0.9517], ["O", 0.1013, 0.1404, 0.6566]]}, "structure_after_r2scan": {"lattice_angstrom": [[10.99, 0.0, 0.0], [0.0, 10.99, 0.0], [0.0, 0.0, 32.051]], "sites_fractional": [["Si", 0.0455, 0.057, 0.4324], ["Si", 0.2108, 0.2089, 0.4269], ["Si", 0.0137, 0.5323, 0.424], ["Si", 0.2248, 0.7228, 0.4211], ["Si", 0.5239, 0.0191, 0.4333], ["Si", 0.7326, 0.2211, 0.4307], ["Si", 0.5135, 0.538, 0.4355], ["Si", 0.7396, 0.7295, 0.4388], ["Ge", 0.1201, 0.3715, 0.3868], ["Si", 0.3769, 0.1245, 0.389], ["Ge", 0.1155, 0.8844, 0.3881], ["Si", 0.3784, 0.6224, 0.3832], ["Ge", 0.6174, 0.376, 0.3926], ["Si", 0.8807, 0.1246, 0.3871], ["Ge", 0.6302, 0.872, 0.3909], ["Si", 0.8714, 0.6404, 0.3852], ["Si", 0.9957, 0.2503, 0.3426], ["Ge", 0.2539, 0.9998, 0.3438], ["Si", 0.9982, 0.7566, 0.343], ["Ge", 0.2506, 0.4956, 0.3428], ["Si", 0.4981, 0.2514, 0.3456], ["Ge", 0.7534, 0.998, 0.3447], ["Si", 0.5025, 0.7531, 0.3441], ["Ge", 0.7488, 0.4997, 0.3457], ["Si", 0.1236, 0.1264, 0.3], ["Si", 0.3764, 0.3736, 0.3], ["Si", 0.1236, 0.6264, 0.3], ["Si", 0.3764, 0.8736, 0.3], ["Si", 0.6236, 0.1264, 0.3], ["Si", 0.8764, 0.3736, 0.3], ["Si", 0.6236, 0.6264, 0.3], ["Si", 0.8764, 0.8736, 0.3], ["Si", 0.9986, 0.0014, 0.2581], ["Si", 0.2514, 0.2486, 0.2581], ["Si", 0.9986, 0.5014, 0.2581], ["Si", 0.2514, 0.7486, 0.2581], ["Si", 0.4986, 0.0014, 0.2581], ["Si", 0.7514, 0.2486, 0.2581], ["Si", 0.4986, 0.5014, 0.2581], ["Si", 0.7514, 0.7486, 0.2581], ["Ge", 0.1236, 0.3736, 0.2153], ["Si", 0.3764, 0.1264, 0.2153], ["Ge", 0.1236, 0.8736, 0.2153], ["Si", 0.3764, 0.6264, 0.2153], ["Ge", 0.6236, 0.3736, 0.2153], ["Si", 0.8764, 0.1264, 0.2153], ["Ge", 0.6236, 0.8736, 0.2153], ["Si", 0.8764, 0.6264, 0.2153], ["Si", 0.9986, 0.2486, 0.1714], ["Ge", 0.2514, 0.0014, 0.1714], ["Si", 0.9986, 0.7486, 0.1714], ["Ge", 0.2514, 0.5014, 0.1714], ["Si", 0.4986, 0.2486, 0.1714], ["Ge", 0.7514, 0.0014, 0.1714], ["Si", 0.4986, 0.7486, 0.1714], ["Ge", 0.7514, 0.5014, 0.1714], ["Si", 0.1236, 0.1264, 0.1286], ["Si", 0.3764, 0.3736, 0.1286], ["Si", 0.1236, 0.6264, 0.1286], ["Si", 0.3764, 0.8736, 0.1286], ["Si", 0.6236, 0.1264, 0.1286], ["Si", 0.8764, 0.3736, 0.1286], ["Si", 0.6236, 0.6264, 0.1286], ["Si", 0.8764, 0.8736, 0.1286], ["Si", 0.0034, 0.9923, 0.0836], ["Si", 0.2436, 0.2539, 0.0866], ["Si", 0.9989, 0.4994, 0.0862], ["Si", 0.2517, 0.7484, 0.0857], ["Si", 0.5008, 0.0021, 0.0882], ["Si", 0.7515, 0.2469, 0.0841], ["Si", 0.5049, 0.4979, 0.0855], ["Si", 0.7521, 0.7485, 0.0902], ["Ge", 0.1115, 0.3724, 0.0392], ["Si", 0.3791, 0.1315, 0.0485], ["Ge", 0.1304, 0.8599, 0.0362], ["Si", 0.3814, 0.6285, 0.0448], ["Ge", 0.6266, 0.3703, 0.0382], ["Si", 0.8723, 0.1158, 0.0415], ["Ge", 0.6246, 0.869, 0.0489], ["Si", 0.8748, 0.6302, 0.0474], ["Si", 0.016, 0.2095, 0.9988], ["Ge", 0.2534, 0.0203, 0.0014], ["Si", 0.9748, 0.7497, 0.9981], ["Ge", 0.2708, 0.4866, 0.0037], ["Si", 0.4684, 0.267, 0.0014], ["Ge", 0.7658, 0.9589, 0.9998], ["Si", 0.5206, 0.7389, 0.004], ["Ge", 0.7335, 0.5351, 0.0005], ["O", 0.0447, 0.6602, 0.8168], ["Sc", 0.3512, 0.5754, 0.5287], ["O", 0.4921, 0.5416, 0.7605], ["O", 0.4483, 0.5202, 0.4792], ["Si", 0.7498, 0.3419, 0.8148], ["O", 0.9484, 0.9949, 0.7112], ["Si", 0.9141, 0.5756, 0.9256], ["Si", 0.3311, 0.0348, 0.6187], ["Si", 0.9012, 0.3735, 0.4921], ["O", 0.0364, 0.2401, 0.74], ["O", 0.6453, 0.0823, 0.7507], ["O", 0.5687, 0.294, 0.7465], ["O", 0.8089, 0.2772, 0.469], ["O", 0.2133, 0.9714, 0.5938], ["Sc", 0.2065, 0.9177, 0.8896], ["O", 0.0499, 0.952, 0.7893], ["Sc", 0.8909, 0.1521, 0.7364], ["O", 0.3843, 0.8215, 0.8523], ["O", 0.1016, 0.0416, 0.9127], ["Sc", 0.3821, 0.3055, 0.6598], ["O", 0.4384, 0.3865, 0.8187], ["O", 0.3054, 0.7776, 0.4579], ["O", 0.9827, 0.4545, 0.9096], ["O", 0.9396, 0.9593, 0.6305], ["Si", 0.6994, 0.3403, 0.7282], ["O", 0.1738, 0.6128, 0.8812], ["Si", 0.2574, 0.6512, 0.9206], ["Si", 0.1524, 0.5707, 0.8335], ["Si", 0.6055, 0.8316, 0.7077], ["O", 0.7263, 0.8557, 0.7408], ["O", 0.8003, 0.3208, 0.7658], ["Si", 0.1913, 0.9821, 0.7826], ["Sc", 0.6368, 0.9697, 0.6096], ["O", 0.1377, 0.5026, 0.7406], ["Si", 0.5737, 0.8925, 0.9297], ["Sc", 0.8215, 0.8003, 0.5481], ["O", 0.3163, 0.0292, 0.9501], ["O", 0.883, 0.0879, 0.8839], ["O", 0.0338, 0.4148, 0.6007], ["O", 0.3797, 0.7768, 0.5295], ["O", 0.1395, 0.1336, 0.9968], ["O", 0.9813, 0.1394, 0.5778], ["O", 0.8706, 0.6623, 0.5814], ["Sc", 0.3394, 0.2288, 0.8324], ["O", 0.7874, 0.7709, 0.4833], ["O", 0.2092, 0.084, 0.7465], ["Si", 0.9985, 0.1421, 0.9084], ["O", 0.5964, 0.6849, 0.7002], ["O", 0.2541, 0.2624, 0.4717], ["O", 0.5215, 0.6244, 0.8375], ["Si", 0.177, 0.3143, 0.5122], ["O", 0.366, 0.1938, 0.8913], ["Sc", 0.1228, 0.2369, 0.6074], ["Sc", 0.3449, 0.6045, 0.6423], ["O", 0.3933, 0.7737, 0.6434], ["O", 0.8611, 0.3533, 0.846], ["Si", 0.5744, 0.1807, 0.7801], ["O", 0.2484, 0.9725, 0.5027], ["O", 0.3737, 0.3702, 0.9864], ["Sc", 0.9289, 0.9775, 0.8396], ["O", 0.6607, 0.224, 0.8195], ["O", 0.2398, 0.6696, 0.6949], ["O", 0.2283, 0.4447, 0.5264], ["Sc", 0.931, 0.8437, 0.7541], ["O", 0.3081, 0.1855, 0.6186], ["O", 0.2441, 0.4297, 0.6353], ["O", 0.1691, 0.6388, 0.6056], ["O", 0.8661, 0.8084, 0.8179], ["O", 0.5887, 0.7843, 0.8958], ["O", 0.9936, 0.6582, 0.9585], ["Si", 0.9953, 0.3761, 0.8672], ["O", 0.4706, 0.9472, 0.4737], ["O", 0.0567, 0.2477, 0.8781], ["O", 0.9592, 0.2118, 0.9521], ["O", 0.2274, 0.7903, 0.9316], ["O", 0.6801, 0.4752, 0.7123], ["O", 0.8387, 0.418, 0.5334], ["Sc", 0.1039, 0.0244, 0.535], ["O", 0.8889, 0.6572, 0.8842], ["O", 0.3428, 0.0068, 0.6676], ["O", 0.7897, 0.9816, 0.5683], ["O", 0.4511, 0.493, 0.6824], ["Sc", 0.3112, 0.855, 0.697], ["O", 0.6292, 0.1206, 0.4456], ["O", 0.8899, 0.8629, 0.9851], ["Si", 0.422, 0.1106, 0.9268], ["O", 0.0358, 0.3161, 0.4956], ["O", 0.0132, 0.7144, 0.7273], ["O", 0.4562, 0.9857, 0.595], ["Sc", 0.4283, 0.9175, 0.7996], ["O", 0.833, 0.0234, 0.7855], ["Si", 0.1197, 0.5101, 0.6259], ["Si", 0.0334, 0.0001, 0.669], ["Sc", 0.0979, 0.8216, 0.6057], ["Sc", 0.2954, 0.4559, 0.761], ["O", 0.5047, 0.1854, 0.961], ["Si", 0.4728, 0.718, 0.8727], ["Si", 0.525, 0.5023, 0.8103], ["O", 0.7556, 0.3783, 0.6226], ["O", 0.0105, 0.0378, 0.4799], ["Si", 0.7039, 0.2595, 0.6437], ["O", 0.272, 0.8715, 0.7645], ["O", 0.0449, 0.5521, 0.6672], ["O", 0.6957, 0.9498, 0.9499], ["O", 0.1807, 0.2095, 0.5473], ["O", 0.4499, 0.1236, 0.7963], ["O", 0.5063, 0.0049, 0.9067], ["O", 0.9233, 0.4898, 0.4608], ["Si", 0.9595, 0.7353, 0.8486], ["O", 0.764, 0.1321, 0.6241], ["O", 0.6372, 0.9038, 0.6661], ["Si", 0.5527, 0.5517, 0.7132], ["O", 0.1249, 0.6235, 0.4389], ["O", 0.4244, 0.5983, 0.5837], ["O", 0.559, 0.2512, 0.6492], ["O", 0.0143, 0.8698, 0.5549], ["O", 0.763, 0.252, 0.6934], ["O", 0.253, 0.0225, 0.8272], ["O", 0.6396, 0.8126, 0.5782], ["O", 0.1265, 0.886, 0.6683], ["Si", 0.1074, 0.6131, 0.7096], ["Si", 0.8767, 0.0592, 0.5982], ["O", 0.2742, 0.57, 0.8073], ["O", 0.6685, 0.463, 0.8123], ["Si", 0.1829, 0.2284, 0.7431], ["O", 0.0861, 0.4387, 0.8349], ["O", 0.0375, 0.8476, 0.8686], ["O", 0.6151, 0.6386, 0.9867], ["O", 0.278, 0.2936, 0.7108], ["O", 0.2293, 0.2923, 0.7866], ["O", 0.7944, 0.525, 0.9494], ["Sc", 0.8603, 0.4864, 0.5882], ["Si", 0.3498, 0.8759, 0.4932], ["O", 0.4865, 0.835, 0.9671], ["Si", 0.6988, 0.9634, 0.7758], ["O", 0.6081, 0.9234, 0.8113], ["O", 0.6305, 0.6282, 0.4405], ["O", 0.4846, 0.8687, 0.7336], ["Sc", 0.4665, 0.7829, 0.5855], ["O", 0.4002, 0.6382, 0.9074], ["O", 0.2273, 0.5534, 0.9567], ["O", 0.0738, 0.1372, 0.6584]]}, "definitions": "The barrier for holes is the channel's valence edge less the insulator's, and that for electrons is the insulator's conduction edge less the channel's. By our own rule, the glass's valence edge passes over one filled level for every 20 anions, which in oxides usually puts it 0.2 to 0.7 eV under the highest, and with nitrogen can put it further. Its conduction edge passes over up to as many empty levels that are spread over fewer than ten atoms.", "run_times": ["r²SCAN and HSE06 on the channel's crystal in our DFT code (8 atoms): 120 s on 16 vCPUs (Intel Xeon).", "melt, quench and vibrations of the glass with PET-MAD, 6 runs (112 atoms): 978 to 3,005 s each on 4 vCPUs (AMD EPYC, Intel Xeon).", "r²SCAN relaxation of the glass in our DFT code, 6 runs (112 atoms): 117 to 459 s each on 16 vCPUs (AMD EPYC).", "levels of the glass in our DFT code, once with HSE06 and twice with dielectric-dependent PBE0, 6 runs (112 atoms): 226 to 379 s each on 16 vCPUs (AMD EPYC, Intel Xeon).", "melt and quench of the insulator on the channel with PET-MAD, 10 runs (230 atoms): 739 to 1,577 s each on 16 vCPUs (AMD EPYC, Intel Xeon).", "r²SCAN relaxation of the stack in our DFT code, 10 runs (230 atoms): 139 to 426 s each on 16 vCPUs (AMD EPYC, Intel Xeon)."]}